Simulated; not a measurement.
{"formula": "Pt2In3", "space_group": "P-3m1", "property": "plasma frequency and Fermi velocity", "method": {"name": "r²SCAN", "program": "The DFT code and BoltzTraP2 26.3.1", "known_error": "In our tests on 28 metals, its plasma frequencies missed the measured ones by 13% in the median and were mostly too high, most of all in the magnets Fe and FeSn, at 1.7 and 2.6 times the measured."}, "notes": ["BoltzTraP2 interpolated the bands from 231 irreducible k-points. The sums over the Fermi surface are at 300 K, without spin–orbit coupling. The plasma frequency is Drude's, unscreened. All electrons are taken to have one mean free path λ, which isn't calculated. Correlations that make electrons heavier are left out."], "values": {"plasma_frequency_eV": 5.38, "rms_fermi_velocity_1e5_m_per_s": 10.5, "resistivity_times_mean_free_path_1e-16_ohm_m2": 18.6, "lowest_plasma_frequency_eV": 4.17, "highest_plasma_frequency_eV": 5.89, "resistivity_times_mean_free_path_along_best_axis_1e-16_ohm_m2": 15.8, "resistivity_times_mean_free_path_along_worst_axis_1e-16_ohm_m2": 29.1}, "structure": {"cell": {"a": 4.566, "c": 5.569}, "sites": [["Pt", "2d", "1/3", "2/3", 0.1623], ["In", "1a", 0, 0, 0], ["In", "2d", "1/3", "2/3", 0.6504]], "relaxed_in": "r²SCAN", "starting_structure": "a calculated one from the Materials Project"}, "ground_state": {"method": "r²SCAN", "program": "dft", "energy_above_hull_meV_per_atom": 14, "magnetic_order": "none"}, "notes_on_the_results": {"notes": ["The plasma frequency is 5.89 eV in the ab plane and 4.17 along c, with a root mean square of 5.38.", "The resistivity times λ is 15.8 × 10⁻¹⁶ Ω m² in the ab plane and 29.1 along c, with a harmonic mean of 18.6."]}, "run_times": {"this_property": ["r²SCAN single point with band energies, 3 runs (5 atoms, 525 k-points): from 15 s (bands at 102 k-points) to 36 s (bands at 231 k-points) on 4 vCPUs, summing to 72 s.", "BoltzTraP2, band interpolation and Boltzmann transport, 2 runs (5 atoms, 4 bands): 14 s (102 irreducible k-points) and 15 s (231 irreducible k-points) on 4 vCPUs (AMD EPYC).", "Together these used 6.7 vCPU-minutes."]}}